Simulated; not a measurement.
{"title": "Surface group's replacement, on amorphous InGaZnO₄ with 6.9 OH per nm²: AcOH replaces a surface OH with OAc, releasing H₂O", "sort": "surface group's replacement", "process": "Steps of this sort occur in a surface's treatment before or during atomic layer deposition. These molecules and this surface are one of many combinations that were calculated for comparison, and need not be a working process.", "equation": "OH* + AcOH → OAc* + H₂O", "notation": "A star marks what is bound to the surface.", "surface": "amorphous InGaZnO₄ with 6.9 OH per nm²", "molecules": ["AcOH, acetic acid", "H₂O, water"], "series": [{"series": "on several surfaces: AcOH replaces a surface OH with OAc, releasing H₂O", "what_changes": "the surface", "here": "amorphous InGaZnO₄ with 6.9 OH per nm²"}, {"series": "on amorphous InGaZnO₄ with 6.9 OH per nm²: HY replaces a surface OH with Y, releasing H₂O", "what_changes": "the molecule HY", "here": "AcOH"}], "method": {"slab": "The slab was cut from a glass that the learned potential PET-MAD-S 1.6 quenched from the melt, and that r²SCAN+rVV10 relaxed to zero stress. Its lower part is held, and carries three split water molecules. That potential placed the water, and annealed the slab, and r²SCAN+rVV10 then chose among several forms. This is one patch of 1.2 nm² of one glass, whose sites differ from each other and from other patches'. For this record DFT relaxed all but the 49 held atoms of the slab's 105 (Ga₁₂In₁₂Zn₁₂H₁₄O₅₅), in a periodic cell of 10.83 by 10.76 Å at 88° (1.16 nm²) that is 27.5 Å high. Any DFT that went into making the slab beforehand, as for its lattice constants, was done in our DFT code, another plane-wave PAW code.", "dft": "Plane-wave PAW DFT in VASP 6.6.1, with a cutoff of 500 eV, the Γ point alone, Gaussian smearing of 0.01 eV and a dipole correction. Each gas is one molecule in a box, at the same cutoff. The PAW datasets are VASP's C_GW_new, Ga_d, H_GW, In_d, O_GW_new and Zn_GW, whose projectors are applied in real space on slabs. Structures were converged on r²SCAN+rVV10's own forces, to 0.03 eV/Å unless a doubt says otherwise, by our optimiser, in which a learned potential only chooses the next point. Each energy is then a single point from a fresh start, with its total moment held at a whole number. Where a closed shell on a slab had orbitals that polarise easily, or a narrow gap, a start with opposed moments was tried too, and a triplet if that won, if the gap was narrow or, in r²SCAN+rVV10, if one atom had filled and empty levels close together. A molecule with a small gap was tried at other total moments. Other methods began from r²SCAN+rVV10's moments, and on a slab kept an open shell's total. The lowest state is given, and that search can miss a lower one. The values in HSE06-D3(BJ), rev-vdW-DF2 and RPBE are such single points on r²SCAN+rVV10's structures, and not those methods' own minima or saddles. RPBE has no dispersion term, so can put a state that dispersion binds, as it does a large adsorbed molecule, far too high. Short launches in RPBE start each run, seed its spins, and print the charges of r²SCAN+rVV10's orbitals, which they then hold still. Their energies and forces, of which VASP can warn, aren't used.", "search": "Paths were searched with the potential PET-MAD (PET-MAD-S 1.6, learned from r²SCAN without spin), with D3(BJ) added. From 8 choices of reacting atoms it relaxed 224 poses with the bonds half made, tried to climb from 32 of them to saddles, and drove the bonds from 20 other starts, and found 27 paths, repeats included. The choices were of these sorts: in place of an OH bonded to one Ga, with the molecule's hydrogen going straight to the OH; in place of an OH bonded to one Ga, with the acid's other oxygen binding; at a Ga atom bonded to four O, beside an OH bonded to one Ga, with the molecule's hydrogen going straight to the OH; at a Ga atom bonded to four O, beside an OH bonded to one Ga, with the acid's other oxygen binding; at a Zn atom bonded to four O, beside an OH bonded to one Ga, with the molecule's hydrogen going straight to the OH; at a Zn atom bonded to four O, beside an OH bonded to one Ga, with the acid's other oxygen binding. A second learned potential made 189 further searches for saddles and relaxed 200 poses of the adsorbed gas. 4 of the lowest paths were then tried in DFT. The record gives one that runs downhill from the gas if there is one, and otherwise the lowest, preferring those without side reactions. Each saddle has a negative curvature in DFT, and was followed down on both sides. A lower path, or another reaction altogether, may exist. Any barrier between the gas and the path's start wasn't searched for in DFT.", "zero_point_terms": "They are harmonic, from the vibrations of 14 atoms at and around the reacting bonds, with all the others held. Each is for r²SCAN+rVV10's own states, and needn't suit a method whose value is between others. DFT's are from central differences of 0.03 Å, which soften the turning of an X–H, so that a free H₂'s or HF's reads up to about 200i cm⁻¹. "}, "known_errors": ["This sort of step hasn't been checked against measurements. Where 17 of our saddles' energies from the gas were set against experiments, mostly for small molecules on silicon and metals, r²SCAN+rVV10 was off by 0.38 eV on average (70% of their mean size), and too low in 16. On the same structures the error was 0.30 eV (55%) in rev-vdW-DF2, 0.28 eV (51%) in RPBE. These checks, and any counts of repeated searches, are from calculations in our DFT code, another code. On our DFT code's structures for 81 cases, VASP's barriers and energies differed from that code's by a mean 0.016 eV in r²SCAN+rVV10 (1.4% of their mean size), by 0.009 eV or less in HSE06-D3(BJ) and RPBE (under 1%), and by 0.031 eV in rev-vdW-DF2 (3%). In the 38 quickest of 64 cases that were repeated whole, r²SCAN+rVV10's values differed by a median 0.013 eV (1%). But three of those searches ended with another path or site, and had values up to fourfold, or 1.5 eV, apart.", "In 97 random steps of this kind, searched with one potential, a second search with twice the tries found a path more than 0.1 eV lower, or one with no barrier, in 16, where barriers averaged 0.9 eV. Three slower ones hadn't ended, and neither search can find a mechanism that wasn't among its routes.", "In our DFT code, a finer k-mesh moved barriers and reaction energies by under 0.01 eV on average (under 1%), and by 0.17 eV at most.", "Energies are electronic ones, extrapolated to no smearing, with no zero-point, thermal or entropy terms and no spin–orbit coupling. They hold for this slab and coverage, and the slab's size wasn't varied for this case."], "reacting_bonds": {"site_and_mechanism": "in place of an OH bonded to one Ga, with the acid's other oxygen binding", "bonds_to_form": ["H113–O66", "Ga81–O108"], "bonds_to_break": ["O109–H113"], "bonds_free_to_break_or_stay": ["Ga81–O66"]}, "outcome": "One saddle was found on the path. The path's largest rise is from the path's start to the products apart.", "values": [{"quantity": "barrier", "definition": "The energy of the saddle less that of the path's start.", "eV": {"r²SCAN+rVV10": 0.02, "HSE06-D3(BJ)": 0.03, "rev-vdW-DF2": 0.01, "RPBE": 0.06}, "agreement": "The slab's 3 methods with dispersion span 0.02 eV.", "zero_point_term_to_add_eV": {"r²SCAN+rVV10": -0.05}}, {"quantity": "saddle's energy from the gas", "definition": "The energy of the saddle less that of the reactants apart. It's negative where the saddle lies below the gas's level.", "eV": {"r²SCAN+rVV10": -1.4, "HSE06-D3(BJ)": -1.2, "rev-vdW-DF2": -1.16, "RPBE": -0.03}, "agreement": "The slab's 3 methods with dispersion agree on the sign, and span 0.24 eV, or 17% of r²SCAN+rVV10's value.", "zero_point_term_to_add_eV": {"r²SCAN+rVV10": -0.03}}, {"quantity": "reverse barrier", "definition": "The energy of the saddle less that of the path's end.", "eV": {"r²SCAN+rVV10": 0.01, "HSE06-D3(BJ)": -0.02, "rev-vdW-DF2": 0.01, "RPBE": 0.0}, "agreement": "The slab's 3 methods with dispersion lie on both sides of zero, and span 0.03 eV.", "zero_point_term_to_add_eV": {"r²SCAN+rVV10": -0.05}}, {"quantity": "largest rise", "definition": "Each method's own largest rise from one state to a later one, between the reactants and the products, among the states that it calculated. In r²SCAN+rVV10 it's from the path's start to the products apart.", "eV": {"r²SCAN+rVV10": 0.85, "HSE06-D3(BJ)": 0.69, "rev-vdW-DF2": 0.66, "RPBE": 0.06}, "agreement": "The slab's 3 methods with dispersion span 0.19 eV, or 22% of r²SCAN+rVV10's value.", "zero_point_term_to_add_eV": {"r²SCAN+rVV10": -0.1}}, {"quantity": "adsorption energy", "definition": "The energy of the path's start less that of the reactants apart. It's negative where the gas binds, before it reacts. Places near the reacting sites were searched, and DFT also began from the lowest pose of a separate search over the whole face.", "eV": {"r²SCAN+rVV10": -1.42, "HSE06-D3(BJ)": -1.23, "rev-vdW-DF2": -1.18, "RPBE": -0.09}, "agreement": "The slab's 3 methods with dispersion agree on the sign, and span 0.24 eV, or 17% of r²SCAN+rVV10's value. RPBE, without dispersion, has the same sign as r²SCAN+rVV10.", "zero_point_term_to_add_eV": {"r²SCAN+rVV10": 0.02}}, {"quantity": "reaction energy", "definition": "The energy of the products apart less that of the reactants apart. It's negative where the step releases energy. The surface after was relaxed from this path's end, and may not be in its lowest form.", "eV": {"r²SCAN+rVV10": -0.57, "HSE06-D3(BJ)": -0.54, "rev-vdW-DF2": -0.52, "RPBE": -0.27}, "agreement": "The slab's 3 methods with dispersion agree on the sign, and span 0.05 eV, or 9% of r²SCAN+rVV10's value. RPBE, without dispersion, has the same sign as r²SCAN+rVV10.", "zero_point_term_to_add_eV": {"r²SCAN+rVV10": -0.08}}, {"quantity": "reaction energy to the lowest product found", "definition": "The same equation's energy, to the lowest product of a separate search over sites and conformers, which a learned potential proposed and DFT relaxed. No path to that product was calculated. This case's series take this value. Its route or site, before it relaxed: in place of an OH bonded to one Ga, with the molecule's hydrogen going straight to the OH. In it Ga81 is bonded to O67, O79, O69 and O109; O109 is bonded to C107 and Ga81. It's the lower of the two in r²SCAN+rVV10, but in RPBE the product of the plain reaction energy lies lower.", "eV": {"r²SCAN+rVV10": -0.64, "HSE06-D3(BJ)": -0.56, "rev-vdW-DF2": -0.54, "RPBE": -0.13}, "agreement": "The slab's 3 methods with dispersion agree on the sign, and span 0.10 eV, or 16% of r²SCAN+rVV10's value. RPBE, without dispersion, has the same sign as r²SCAN+rVV10."}, {"quantity": "reaction energy before anything leaves", "definition": "The energy of the path's end less that of the reactants apart.", "eV": {"r²SCAN+rVV10": -1.41, "HSE06-D3(BJ)": -1.18, "rev-vdW-DF2": -1.17, "RPBE": -0.03}, "agreement": "The slab's 3 methods with dispersion agree on the sign, and span 0.24 eV, or 17% of r²SCAN+rVV10's value.", "zero_point_term_to_add_eV": {"r²SCAN+rVV10": 0.02}}, {"quantity": "desorption energy of what leaves", "definition": "The energy of the products apart less that of the path's end. It includes the surface's relaxation afterwards, and no barrier to it was searched for.", "eV": {"r²SCAN+rVV10": 0.84, "HSE06-D3(BJ)": 0.64, "rev-vdW-DF2": 0.66, "RPBE": -0.24}, "agreement": "The slab's 3 methods with dispersion agree on the sign, and span 0.20 eV, or 24% of r²SCAN+rVV10's value. RPBE, without dispersion, has the opposite sign to r²SCAN+rVV10.", "zero_point_term_to_add_eV": {"r²SCAN+rVV10": -0.1}}], "notes": ["No rate is given, since the barrier or the vibrations that were calculated don't support one.", "HSE06-D3(BJ)'s exact exchange is on VASP's coarser grid (PRECFOCK = Fast). "], "states": {"about": "All of these are r²SCAN+rVV10's, unless a key names another method. An atom's number is its place in the cell, and a bonded neighbour is any atom within about 1.3 times the sum of the covalent radii, which at a saddle can be a mere contact. Energies count from the surface before the step, with any arriving gas far away. An imaginary wavenumber is from DFT's curvature along a direction that the optimiser's model gave, so its size is roughly a lower limit. Stiff vibrations are the harmonic ones above 1300 cm⁻¹, of the atoms around the reacting bonds alone. A slab's gap and edges are those of the whole thin slab at its k-points, surface states and underside included, so they aren't the material's own. Where a molecule has no bound empty level, its LUMO is a state of its box. The dipole is the whole cell's, and is positive where its positive end is on top. Bader's charges are from VASP's smooth valence density, in basins that critic2 found, and in tests lay up to 0.23 e from those of our DFT code (about 6% of Si's, and 10% of H's). ", "in_order": [{"state": "the surface before the step", "is": "a minimum", "lengths_Å": {"Ga81–O66": 1.79}, "stiff_vibrations_per_cm": [3694], "bonded_neighbours_Å": {"O66": "H102 0.97, Ga81 1.79", "Ga81": "O66 1.79, O79 1.86, O67 1.87, O69 1.91"}, "bader_charges_e": {"O66": -1.27, "Ga81": 1.87}, "gap_eV": {"r²SCAN+rVV10": 1.87, "HSE06-D3(BJ)": 3.01}, "band_edges_from_the_vacuum_eV": {"r²SCAN+rVV10": {"highest_filled": -5.86, "lowest_empty": -3.99}, "HSE06-D3(BJ)": {"highest_filled": -6.69, "lowest_empty": -3.68}}, "dipole_e_Å": -0.34}, {"state": "the arriving gas", "is": "a molecule of C₂H₄O₂", "lengths_Å": {"O109–H113": 0.97}, "bonded_neighbours_Å": {"O108": "C107 1.20", "O109": "H113 0.97, C107 1.36", "H113": "O109 0.97"}, "bader_charges_e": {"O108": -1.21, "O109": -1.2, "H113": 0.65}, "homo_lumo_gap_eV": {"r²SCAN+rVV10": 6.02, "HSE06-D3(BJ)": 7.21}}, {"state": "the path's start", "is": "a minimum", "energy_eV": -1.42, "lengths_Å": {"H113–O66": 1.38, "Ga81–O108": 3.08, "O109–H113": 1.08, "Ga81–O66": 1.83}, "bonded_neighbours_Å": {"O66": "H102 0.98, Ga81 1.83", "Ga81": "O66 1.83, O79 1.84, O67 1.85, O69 1.89", "O108": "C107 1.25, Ga70 2.16", "O109": "H113 1.08, C107 1.30", "H113": "O109 1.08"}, "bader_charges_e": {"O66": -1.32, "Ga81": 1.89, "O108": -1.28, "O109": -1.25, "H113": 0.68, "sum over the atoms from the gas": -0.05}, "gap_eV": {"r²SCAN+rVV10": 1.87, "HSE06-D3(BJ)": 3.01}, "dipole_e_Å": -0.06, "other_bonds_since_the_reactants": "Ga70–O108 formed"}, {"state": "the saddle", "is": "a saddle", "energy_eV": -1.4, "lengths_Å": {"H113–O66": 1.14, "Ga81–O108": 2.88, "O109–H113": 1.28, "Ga81–O66": 1.86}, "angles_deg": {"O109–H113–O66": 173, "Ga81–O66–H113": 121, "O66–Ga81–O108": 71}, "bonded_neighbours_Å": {"O66": "H102 0.99, H113 1.14, Ga81 1.86", "Ga81": "O79 1.84, O67 1.85, O66 1.86, O69 1.88", "O108": "C107 1.27, Ga70 2.10", "O109": "C107 1.27", "H113": "O66 1.14"}, "bader_charges_e": {"O66": -1.32, "Ga81": 1.9, "O108": -1.29, "O109": -1.24, "H113": 0.67}, "gap_eV": {"r²SCAN+rVV10": 1.87, "HSE06-D3(BJ)": 3.01}, "dipole_e_Å": -0.06, "other_bonds_since_the_reactants": "Ga70–O108 formed"}, {"state": "the path's end", "is": "a minimum", "energy_eV": -1.41, "lengths_Å": {"H113–O66": 1.04, "Ga81–O108": 2.45, "O109–H113": 1.49, "Ga81–O66": 1.9}, "bonded_neighbours_Å": {"O66": "H102 1.01, H113 1.04, Ga81 1.90", "Ga81": "O79 1.86, O67 1.87, O69 1.88, O66 1.90", "O108": "C107 1.29, Ga70 2.12", "O109": "C107 1.25", "H113": "O66 1.04"}, "bader_charges_e": {"O66": -1.35, "Ga81": 1.91, "O108": -1.29, "O109": -1.24, "H113": 0.69}, "gap_eV": {"r²SCAN+rVV10": 1.89, "HSE06-D3(BJ)": 3.02}, "dipole_e_Å": -0.04, "other_bonds_since_the_reactants": "Ga70–O108 formed"}, {"state": "the surface after the step", "is": "a minimum", "lengths_Å": {"Ga81–O108": 1.94}, "stiff_vibrations_per_cm": [1360, 1416, 1467, 1486, 1589, 3035, 3104, 3159], "bonded_neighbours_Å": {"Ga81": "O67 1.84, O79 1.86, O69 1.92, O108 1.94, O109 2.22, C107 2.42", "O108": "C107 1.29, Ga81 1.94", "O109": "C107 1.25, Ga81 2.22"}, "bader_charges_e": {"Ga81": 1.92, "O108": -1.22, "O109": -1.24}, "gap_eV": {"r²SCAN+rVV10": 1.83, "HSE06-D3(BJ)": 2.96}, "band_edges_from_the_vacuum_eV": {"r²SCAN+rVV10": {"highest_filled": -5.63, "lowest_empty": -3.8}, "HSE06-D3(BJ)": {"highest_filled": -6.44, "lowest_empty": -3.48}}, "dipole_e_Å": -0.23, "other_bonds_since_the_reactants": "Ga81–O109 formed"}, {"state": "the leaving gas", "is": "a molecule of H₂O", "lengths_Å": {"H113–O66": 0.96}, "stiff_vibrations_per_cm": [1629, 3778, 3882], "bonded_neighbours_Å": {"O66": "H113 0.96, H102 0.96", "H113": "O66 0.96"}, "bader_charges_e": {"O66": -1.22, "H113": 0.61}, "homo_lumo_gap_eV": {"r²SCAN+rVV10": 7.2, "HSE06-D3(BJ)": 7.95}}]}, "structures": {"about": "Positions in Å of the reacting groups and the atoms that hold them, with the vacuum along +z. The slab is periodic in its plane, so two bonded atoms may be printed a cell apart. The minima and saddles are r²SCAN+rVV10's.", "the path's start": "O66 7.04 6.32 17.46; O67 8.43 7.97 15.39; O69 10.29 6.68 16.97; Ga70 8.42 3.36 15.19; O79 9.16 5.05 15.31; Ga81 8.51 6.41 16.38; H102 6.58 7.18 17.48; C106 6.41 1.85 17.99; C107 6.83 3.25 17.71; O108 7.97 3.52 17.30; O109 5.95 4.18 17.95; H110 7.00 1.48 18.84; H111 6.66 1.24 17.11; H112 5.35 1.78 18.21; H113 6.38 5.14 17.74", "the saddle": "O66 7.04 6.40 17.46; O67 8.42 7.98 15.41; O69 10.28 6.67 16.97; Ga70 8.43 3.37 15.20; O79 9.19 5.08 15.24; Ga81 8.53 6.39 16.36; H102 6.55 7.27 17.44; C106 6.48 1.99 17.99; C107 6.81 3.41 17.66; O108 7.96 3.70 17.22; O109 5.92 4.30 17.87; H110 7.11 1.68 18.82; H111 6.73 1.36 17.12; H112 5.43 1.87 18.25; H113 6.44 5.44 17.65", "the path's end": "O66 7.05 6.61 17.56; O67 8.40 7.93 15.43; O69 10.26 6.63 16.98; Ga70 8.44 3.41 15.17; O79 9.21 5.12 15.15; Ga81 8.50 6.32 16.38; H102 6.58 7.50 17.47; C106 6.71 2.19 18.00; C107 6.82 3.65 17.64; O108 7.93 4.05 17.13; O109 5.86 4.42 17.87; H110 7.48 1.96 18.74; H111 6.90 1.59 17.11; H112 5.72 1.97 18.40; H113 6.43 5.79 17.69"}, "run_times": ["search for the step's paths with the learned potential PET-MAD and D3(BJ) (113 atoms): 6,064 s on 16 vCPUs (AMD EPYC).", "first guesses at the step's saddles with the learned potential PET-MAD and D3(BJ) (113 atoms): 428 s on 16 vCPUs (AMD EPYC).", "searches for saddles and their ends with a learned potential, and not DFT, 3 runs (113 atoms): 38 to 284 s each on one shared H100.", "turning groups about their bonds, with no energies: 3 s on 4 vCPUs (AMD EPYC).", "relaxations with a learned potential, and not DFT, 2 runs (110 to 113 atoms): 27 to 50 s each on one shared H100.", "checks of the proposed structures with the learned potential PET-MAD and D3(BJ), 2 runs (113 atoms): 34 to 488 s each on 8 vCPUs (AMD EPYC, Intel Xeon).", "r²SCAN+rVV10 relaxation in VASP, with the learned potential PET-MAD choosing the steps, 11 runs (105 to 113 atoms): 756 to 3,593 s each on 32 vCPUs (AMD EPYC, Intel Xeon).", "r²SCAN+rVV10 single point in VASP, after a rough start in RPBE, 14 runs (105 to 113 atoms): 553 to 1,401 s each on 32 vCPUs (AMD EPYC, Intel Xeon).", "r²SCAN+rVV10 relaxation of a molecule in VASP, with the learned potential PET-MAD choosing the steps, 2 runs (3 to 8 atoms): 89 to 1,452 s each on 8 vCPUs (AMD EPYC).", "r²SCAN+rVV10 single point of a molecule in VASP, after a rough start in RPBE, 2 runs (3 to 8 atoms): 94 to 161 s each on 8 vCPUs (AMD EPYC).", "r²SCAN+rVV10 search for saddles and their ends in VASP, with the learned potential PET-MAD choosing the steps (113 atoms): 28,027 s on 32 vCPUs (AMD EPYC).", "search for the lowest product with the learned potential PET-MAD and D3(BJ) (113 atoms): 633 s on 16 vCPUs (AMD EPYC).", "rev-vdW-DF2 single point in VASP, after a rough start in RPBE, 6 runs (105 to 113 atoms): 545 to 804 s each on 16 vCPUs (AMD EPYC, Intel Xeon).", "RPBE single point in VASP, after a rough start in RPBE, 6 runs (105 to 113 atoms): 405 to 614 s each on 16 vCPUs (AMD EPYC, Intel Xeon).", "HSE06-D3(BJ) single point in VASP, after a rough start in RPBE, 6 runs (105 to 113 atoms): 1,080 to 1,765 s each on 32 vCPUs (AMD EPYC, Intel Xeon).", "rev-vdW-DF2 single point of a molecule in VASP, after a rough start in RPBE, 2 runs (3 to 8 atoms): 43 to 63 s each on 8 vCPUs (AMD EPYC).", "RPBE single point of a molecule in VASP, after a rough start in RPBE, 2 runs (3 to 8 atoms): 18 to 34 s each on 8 vCPUs (AMD EPYC).", "HSE06-D3(BJ) single point of a molecule in VASP, after a rough start in RPBE, 2 runs (3 to 8 atoms): 38 to 53 s each on 8 vCPUs (AMD EPYC).", "r²SCAN+rVV10 force constants by finite differences in VASP, 5 runs (105 to 113 atoms): 5,266 to 25,091 s each on 32 vCPUs (AMD EPYC, Intel Xeon).", "r²SCAN+rVV10 force constants by finite differences in VASP, 2 runs (3 to 8 atoms): 577 to 2,203 s each on 8 vCPUs (AMD EPYC)."]}